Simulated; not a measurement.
{"formula": "Gd3GaO", "space_group": "Pm-3m", "property": "magnetic ground state among collinear orders", "method": {"name": "r²SCAN", "program": "dft", "known_error": "On compounds whose moments are Gd's in our tests, it told rightly whether a magnet has a net moment or is an antiferromagnet in 74 of 88, and gave a net moment to 14 of the 68 antiferromagnets. Its competing phases and elements may have used one too. Put on one zero, their energies agreed within 0.13 meV per atom in nine of ten, but about one magnetic run in fifty ended in another state."}, "notes": ["The moments are spins alone, and a site's is that within a sphere whose radius is about 0.4 of its atom's shortest bond.", "r²SCAN can choose the wrong magnetic order in a metal."], "caution": "Some of these results are doubtful; see the notes after them.", "structure": {"cell": {"a": 4.755}, "sites": [["Gd", "3c", 0, 0.5, 0.5], ["Ga", "1a", 0, 0, 0], ["O", "1b", 0.5, 0.5, 0.5]], "relaxed_in": "r²SCAN", "starting_structure": "a calculated one, made by putting other elements into a structure from the Materials Project or the Crystallography Open Database and relaxing it with the learned potential PET-OMat"}, "values": {"magnetic_order": "antiferromagnetic", "kind_of_order_is_decided_in_this_method": true, "net_moment_μB_per_formula_unit": 0.0, "site_moments_μB": {"Gd": [7.01, -7.01]}, "list_of_orders": [{"order": "the ground state's order (spins opposed in half of the Gd–Gd pairs at 3.37 Å and all of the bridged Gd–Gd pairs at 4.77 Å)", "energy_meV_per_magnetic_atom": -18.9}, {"order": "spins opposed in 2/3 of the Gd–Gd pairs at 3.37 Å and 1/3 of the bridged Gd–Gd pairs at 4.77 Å", "energy_meV_per_magnetic_atom": -13.0}, {"order": "spins opposed in 1/3 of the Gd–Gd pairs at 3.37 Å and 1/3 of the bridged Gd–Gd pairs at 4.77 Å", "energy_meV_per_magnetic_atom": -6.3}, {"order": "parallel spins", "energy_meV_per_magnetic_atom": 0}]}, "ground_state": {"method": "r²SCAN", "program": "dft", "energy_above_hull_meV_per_atom": 55}, "notes_on_the_results": {"notes": ["By their coarse meshes of k-points, the list's energies can be several meV off.", "Spins are opposed in half of the Gd–Gd pairs at 3.36 Å and in all at 4.75 Å. The spins form alternating (111) layers, 2.7 Å apart. The pairs that O bridges at over 140° are Gd–O–Gd at 4.75 Å (180°), all opposed.", "This is the lowest state found from five collinear starts. The list's distances and energies, per Gd, are from rougher runs with fewer k-points, on the structure relaxed from parallel spins. With the two compared states relaxed and with the full k-points, this state lies 24 meV per Gd below parallel spins. The list leaves out further states, from +22 up.", "In its magnetic order, a distortion strains the crystal by up to 1.5%, which is averaged out in the structure that is given."]}}